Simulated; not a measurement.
{"formula": "Cs4LaCe3S8", "space_group": "R-3m", "property": "orbital make-up of the electronic states", "method": {"name": "r²SCAN+rVV10, with Löwdin's projections of the states", "program": "our DFT code", "known_error": "In our tests on 61 crystals, our DFT code and VASP agreed within 0.05 eV on a centre and 1 point on a share nine times in ten, but another choice of orbitals often changes a share by 10 to 60% of itself, and typically moves a centre by 0.1 eV, or by 0.3 for an early metal's d and 0.7 for a metal's p."}, "notes": ["Our DFT code projects the states on free atoms' orbitals, made orthogonal by Löwdin's method, and our own script averages over energy, so counts and shares are approximate.", "A shell's centre is the mean energy of the middle 80% of its filled states, over all its element's atoms, and its marks are the means around their 10% and 90% points. Its count includes its share of the bonds, so a formally empty shell has one too.", "Energies are from the valence-band top, and states are counted down to −12 eV, or −17 for Cs 5p, La 5d, Ce 5d and S 3p. A shell may have gaps between its marks, so its centre is a mean and needn't be a level. Weight in a distant band can pull a mark far out, and the centre too.", "The shares of the highest filled and the lowest empty state are means over any states that are degenerate with them. Those within 0.3 eV can differ, since a flatter band nearby can outweigh that state.", "The rest of the states lies in shells that aren't named, such as most elements' outer s, or in no orbital, as between the atoms. Most metals' empty p shells aren't projected on, so their neighbours' counts and shares take in part of that weight.", "The empty d shell of Cs isn't projected on, so the other atoms' shares take in part of that weight.", "The d shells of La and Ce are wide enough to take in part of the neighbours' states, so their weight in the filled states can be too high.", "The f shell of La is empty in the free atom, so its count is mixed in from other states, and its weight in the filled states depends much on the projection.", "These states are calculated without spin–orbit coupling, which would split Ce 4f and Cs 5p.", "The remaining notes are on the crystal's structure and ground state.", "r²SCAN leaves the 4f electron of trivalent Ce at the Fermi level, which can make an insulator a metal. A partly filled 4f shell has several states in r²SCAN, and a calculation can end in one that is up to 0.1 eV per atom above the lowest.", "Beside the open 4f shell of trivalent Ce, Eu or Yb, the gap in r²SCAN+rVV10 usually opens at the 4f levels, and was 4 to 8 times too narrow in our tests on five oxides.", "r²SCAN+rVV10 can choose the wrong magnetic order, or give one to a crystal that really has none."], "caution": "The crystal's structure or ground state is in some doubt; see the notes after the results.", "structure": {"cell": {"a": 8.542, "c": 24.077}, "sites": [["Cs", "3a", 0, 0, 0], ["Cs", "9e", 0.5, 0, 0], ["La", "3b", 0, 0, 0.5], ["Ce", "9d", 0.5, 0, 0.5], ["S", "6c", 0, 0, 0.2291], ["S", "18h", 0.1654, 0.8346, 0.1039]], "relaxed_in": "r²SCAN+rVV10", "starting_structure": "a calculated one from the Alexandria database"}, "values": {"filled_shells": {"Cs 5p": {"electrons_per_atom": 6.0, "centre_eV": -9.6, "lower_mark_eV": -10.0, "upper_mark_eV": -9.4}, "La 5d": {"electrons_per_atom": 1.7, "centre_eV": null, "lower_mark_eV": null, "upper_mark_eV": -2.7}, "La 4f": {"electrons_per_atom": 0.2, "centre_eV": -2.48, "lower_mark_eV": -3.3, "upper_mark_eV": -2.2}, "Ce 5d": {"electrons_per_atom": 1.7, "centre_eV": null, "lower_mark_eV": null, "upper_mark_eV": -2.7}, "Ce 4f": {"electrons_per_atom": 1.2, "centre_eV": -0.3, "lower_mark_eV": -2.4, "upper_mark_eV": 0.0}, "S 3p": {"electrons_per_atom": 4.9, "centre_eV": -2.95, "lower_mark_eV": -3.8, "upper_mark_eV": -2.3}}, "shares_within_0.3_eV_of_the_valence_band_top_percent": {"Ce 4f": 99}, "shares_within_0.3_eV_of_the_conduction_band_bottom_percent": {"Ce 4f": 63, "Ce 5d": 17, "La 5d": 7, "S 3p": 2, "the rest": 11}, "shares_of_the_highest_filled_state_percent": {"Ce 4f": 100}, "shares_of_the_lowest_empty_state_percent": {"Ce 5d": 47, "La 5d": 16, "S 3p": 5, "the rest": 33}, "other_spins_edge_below_the_valence_band_top_eV": 2.04, "other_spins_edge_above_the_conduction_band_bottom_eV": 0.08, "top_and_bottom_have_opposite_spins": false}, "ground_state": {"method": "r²SCAN+rVV10", "program": "our DFT code", "energy_above_hull_meV_per_atom": 3, "magnetic_order": "ferromagnetic", "kind_of_order_is_decided_in_this_method": false}, "notes_on_the_results": {"notes": ["Part of La 5d lies far down, among the s bands, which pull its lower mark down to −12.6 eV, and can pull its centre too, which comes out at −4.27 eV, so neither is given as a value.", "Part of Ce 5d lies far down, among the s bands, which pull its lower mark down to −12.6 eV, and can pull its centre too, which comes out at −4.27 eV, so neither is given as a value.", "The highest energy at which Cs 5p holds most of the states is −9.28 eV, and the next band begins 5.00 eV above that.", "The remaining notes are on the crystal's structure and ground state.", "The magnetic order is undecided, since the lowest states are too close to rank with confidence."]}, "run_times": {"this_property": ["Our DFT code, r²SCAN+rVV10 single point with density of states (16 atoms, 4×4×4 k-mesh, 8×8×8 k-mesh for the density of states, spin-polarised): 2.3 min on 16 vCPUs (Intel Xeon)."]}}